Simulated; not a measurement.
{"formula": "Na2CuCrF7", "space_group": "Pnma", "property": "surface energy and band edges", "of": {"face": "(1 1 0)", "termination": "half a plane of F, with F at 0.36 Å, F at 0.47 Å, 2 F at 0.91 Å, 2 F at 1.04 Å, Na4Cu2Cr2 at 1.48 Å, 2 F at 1.91 Å, 2 F at 2.05 Å, F at 2.47 Å, F at 2.59 Å and 2 F at 2.93 Å beneath it as cut"}, "method": {"name": "r²SCAN+U (U = 1 eV on Cr) on a slab", "program": "dft", "known_error": "Magnets with a gap are untested, and on ten faces of other crystals ionisation energies were on average 0.8 eV too low in r²SCAN and 0.4 eV off in HSE06, and up to 1.7 and 1.1 too low. No slab in those tests had a U."}, "notes": ["The slab was started in the crystal's magnetic order, and no other was tried at the face.", "The band edges are the crystal's own, and leave out the face's states in the gap.", "The moments are sizes, for each element's outermost atoms, however deep those lie. Each is within a sphere whose radius is about 0.4 of its atom's shortest bond, so a change in that bond at the face changes the value by that alone.", "The cut leaves half of one plane on each side, and a face that ends in a whole plane can have very different values.", "The cut breaks 10.6 Na–F (2.38 to 2.72 Å), 4.3 Cr–F (1.90 to 1.92 Å) and 2.1 Cu–F (1.89 Å) bonds per nm², for the two new faces together.", "With a U, the d or f electrons at a face may have several states, and no other was sought.", "The slab is bare and stoichiometric. A learned potential (PET-OMat) chose its cut and starting positions, from which r²SCAN+U relaxed it, with its middle held. A reconstruction may have been missed.", "The remaining notes are on the crystal's structure and ground state.", "r²SCAN+U can choose the wrong magnetic order, or give one to a crystal that really has none."], "caution": "Some of these results are doubtful; see the notes after them.", "structure": {"cell": {"a": 10.31, "b": 7.033, "c": 7.535}, "sites": [["Na", "4a", 0, 0, 0], ["Na", "4c", 0.2509, 0.25, 0.2814], ["Cu", "4b", 0, 0, 0.5], ["Cr", "4c", 0.2391, 0.25, 0.7874], ["F", "4c", 0.0035, 0.25, 0.4058], ["F", "4c", 0.1552, 0.25, 0.0167], ["F", "4c", 0.3278, 0.25, 0.5608], ["F", "8d", 0.1223, 0.0494, 0.7333], ["F", "8d", 0.1469, 0.5453, 0.3506]], "relaxed_in": "r²SCAN+U (U = 1 eV on Cr)", "starting_structure": "a calculated one from the Materials Project", "slab": {"atoms": 264, "thickness_A": 17.4, "surface_cell": {"a": 14.58, "b": 14.58, "gamma": 117.8}}}, "values": {"surface_energy_J_per_m2": 0.59, "ionisation_energy_eV": 6.7, "electron_affinity_eV": 5.53, "gap_at_face_eV": 0.75, "filled_surface_states_above_valence_top_eV": 0.42, "tensile_surface_stress_averaged_over_directions_N_per_m": 0.9, "outer_atoms_move_out_from_slab_middle_A": {"F": 0.03}, "moment_within_spheres_of_topmost_atoms_μB": {"Cr": 2.33, "Cu": 0.75}, "their_moment_within_spheres_in_the_crystal_μB": {"Cr": 2.39, "Cu": 0.77}}, "ground_state": {"method": "r²SCAN+U", "program": "dft", "energy_above_hull_meV_per_atom": 8, "magnetic_order": "antiferromagnetic"}, "notes_on_the_results": {"notes": ["Relaxing forms new Cr–F bonds of 1.81 Å in place of severed ones.", "It moves F atoms by up to 2.5 Å, so the values are of a face that has rearranged, and may no longer end as it was cut.", "A calculation of the band edges in HSE06 failed.", "Another cut of this face gives 0.57 J/m².", "Another cut of this face, which the learned potential puts about as low or lower, wasn't calculated to the end or failed a check.", "The remaining notes are on the crystal's structure and ground state.", "In its magnetic order, a distortion shifts atoms by up to 0.02 Å, which is averaged out in the structure that is given.", "The crystal has moments on Cu, which has no U, and in our tests on such compounds the gap in r²SCAN+U was typically a third of HSE06's."]}, "run_times": {"this_property": ["The learned potential PET-OMat, first guess at the structure, which DFT may not use (88 atoms): 21 s on 4 vCPUs (AMD EPYC).", "The learned potential PET-OMat, screening and relaxations of candidate slabs, 7 runs: from 12 s (at most 96 atoms) to 16 min (at most 200 atoms, 5 faces) on 16 vCPUs (AMD EPYC), summing to 48 min.", "r²SCAN+U relaxation in a fixed cell, 7 runs (spin-polarised, cell with vacuum): from 3.1 min (88 atoms, 4 k-points, 10 steps) to 36 min (176 atoms, 9 k-points, 6 steps) on 16 vCPUs, summing to 1.8 h.", "r²SCAN+U relaxation in a fixed cell, 5 runs (264 atoms, spin-polarised, cell with vacuum): from 26 min (4 k-points, 7 steps) to 35 min (6 k-points, 6 steps) on 32 vCPUs (Intel Xeon), summing to 2.6 h.", "r²SCAN+U single point, 27 runs (spin-polarised): from 44 s (88 atoms, 4 k-points, cell with vacuum) to 39 min (264 atoms, 6 k-points, cell with vacuum) on 16 vCPUs, summing to 5.2 h.", "r²SCAN+U single point, 3 runs (spin-polarised, cell with vacuum): from 24 min (176 atoms, 36 k-points) to 43 min (264 atoms, 16 k-points) on 32 vCPUs (Intel Xeon), summing to 1.7 h.", "r²SCAN+U single point with band energies, 2 runs (264 atoms, 6 k-points, bands at 14 k-points, spin-polarised, cell with vacuum): 30 to 51 min each on 32 vCPUs (Intel Xeon).", "r²SCAN+U single point with band energies, 6 runs (spin-polarised): from 20 s (88 atoms, 4 k-points, bands at 1 k-point) to 62 min (264 atoms, 4 k-points, bands at 14 k-points, cell with vacuum) on 16 vCPUs, summing to 3.1 h.", "HSE06 single point with band energies (88 atoms, 4 k-points, bands at 2 k-points, spin-polarised): 1.8 min on 32 vCPUs (AMD EPYC).", "HSE06 single point, out of memory, 4 runs (176 atoms, 4 k-points, spin-polarised, cell with vacuum): 67 s to 3.9 min each on 16 vCPUs, summing to 11 min.", "HSE06 single point (88 atoms, 4 k-points, spin-polarised, cell with vacuum): 22 min on 16 vCPUs (Intel Xeon).", "Together these used 363 vCPU-hours.", "These runs were for 9 cuts of its faces together."]}}